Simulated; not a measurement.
{"formula": "HfZr2S6", "space_group": "C2/m", "property": "effective masses", "method": {"name": "r²SCAN+rVV10 without spin–orbit coupling or phonons, as the bare bands' conductivity masses, averaged over each edge's carriers at 300 K", "program": "The DFT code and BoltzTraP2 26.3.1", "known_error": "In our tests against HSE06 with spin–orbit coupling, r²SCAN's mean masses were 8% off for the electrons of 12 semiconductors and 13% off for the holes of nine, which were mostly too light."}, "notes": ["A carrier's mass is the harmonic mean over directions.", "The distance to the next band is the least at one k-point, among the states within 0.1 eV of the edge.", "Coordinates of k are in the reciprocal axes of the conventional cell.", "The remaining notes are on the crystal's structure and ground state.", "The gap in r²SCAN+rVV10 is typically 20 to 30% too narrow, by our tests."], "structure": {"cell": {"a": 13.339, "b": 3.659, "c": 8.639, "beta": 104.42}, "sites": [["Hf", "2a", 0, 0, 0], ["Zr", "4i", 0.3334, 0, 0.6676], ["S", "4i", 0.0283, 0, 0.3019], ["S", "4i", 0.3045, 0, 0.3626], ["S", "4i", 0.364, 0, 0.9728]], "relaxed_in": "r²SCAN+rVV10", "starting_structure": "a calculated one from the Alexandria database"}, "values": {"electron_mass_mₑ": 0.72, "electron_masses_by_direction_mₑ": {"along b": 0.48, "at 23° from [101]": 0.63, "at 2° from [10−1]": 2.2}, "electron_mass_within_layers_mₑ": 0.54, "electron_density_of_states_mass_mₑ": 1.8, "effective_density_of_conduction_states_at_300_K_per_cm3": 6.1e+19, "conduction_bottom_at": "zone-boundary point k = (0, 0, 0.5)", "distance_to_the_next_conduction_band_eV": 0.19, "hole_mass_mₑ": 0.81, "hole_masses_by_direction_mₑ": {"along [10−1]": 0.34, "across that direction": 2.7}, "hole_mass_within_layers_mₑ": 2.7, "hole_density_of_states_mass_mₑ": 2.9, "effective_density_of_valence_states_at_300_K_per_cm3": 1.3e+20, "valence_top_at": "near k = (0.17, 0, 0.17)", "distance_to_the_next_valence_band_eV": 0.12}, "ground_state": {"method": "r²SCAN+rVV10", "program": "dft", "energy_above_hull_meV_per_atom": 1, "magnetic_order": "none"}, "run_times": {"this_property": ["r²SCAN+rVV10 single point with band energies, 5 runs (9 atoms, 60 k-points): from 9 s (bands at 82 k-points) to 14 s (bands at 266 k-points) on 16 vCPUs (AMD EPYC), summing to 53 s.", "r²SCAN+rVV10 single point with band energies (9 atoms, 60 k-points, bands at 1 k-point): 7 s on 4 vCPUs (AMD EPYC).", "BoltzTraP2, band interpolation and Boltzmann transport (9 atoms, 5 bands, 590 irreducible k-points): 9 s on 4 vCPUs (AMD EPYC).", "Together these used 15 vCPU-minutes."]}}